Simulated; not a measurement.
{"formula": "TiNiRhCu", "space_group": "Pmmm", "property": "optical response and colour of a metal", "method": {"name": "r²SCAN", "program": "dft", "known_error": "In our tests on 21 metals, its reflectance near 633 nm missed the measured one by 4 percentage points in the median, but by 19 to 28 in copper, TiN and AuAl₂, and in an earlier test by 38 in VN."}, "notes": ["The spectrum is that of independent particles, without local fields or spin–orbit coupling. The free electrons' damping isn't calculated, but taken as 0.1 eV. The transitions between bands are smeared by 0.1 eV, and their lifetimes, which would smooth peaks and dips, are left out.", "A reflectance is a flat surface's at normal incidence, and the colour is that of its mirror reflection in daylight. They and ε are means over polarisations. The film is free-standing and has that mean ε, and the sunlight is AM1.5G. The sphere is far smaller than the wavelength, and a value for a range is a mean over photon energy.", "r²SCAN puts the filled d bands of Cu too high, so any transitions from them begin too low, in a true metal by some tenths of an eV.", "The lowest plasmon is taken as the first energy at which ε₁ rises through zero with an ε₂ under 2, or under 5 if that zero is sharp."], "structure": {"cell": {"a": 3.458, "b": 3.734, "c": 3.903}, "sites": [["Ti", "1a", 0, 0, 0], ["Ni", "1d", 0.5, 0, 0.5], ["Rh", "1f", 0.5, 0.5, 0], ["Cu", "1g", 0, 0.5, 0.5]], "relaxed_in": "r²SCAN", "starting_structure": "a calculated one from the Alexandria database"}, "values": {"unscreened_plasma_energy_of_free_electrons_eV": 2.7, "least_unscreened_plasma_energy_over_polarisations_eV": 2.42, "polarisation_of_plasmon_and_onset": "along c", "lowest_plasmon_eV": null, "interband_onset_eV": null, "reflectance_percent": {"450 nm": 65, "550 nm": 69, "633 nm": 67, "650 nm": 66}, "permittivity_at_633_nm": {"ε1": 12, "ε2": 57}, "interband_ε2": {"0.5 eV": 11, "0.75 eV": 15, "1 eV": 25, "1.25 eV": 37, "1.5 eV": 47, "2 eV": 56, "3 eV": 22, "5 eV": 8.1}, "colour_CIELAB": {"L*": 86, "a*": -2, "b*": 2, "C*": 3}, "sunlight_absorbed_by_an_opaque_piece_percent": 37, "daylight_through_a_10_nm_film_percent": 7, "width_of_hyperbolic_range_eV": 0.0, "absorption_of_a_small_sphere_in_water_um2_per_um3": {"400 to 700 nm": 7.5, "700 to 1350 nm": 1.7}, "mean_interband_ε2_from_800_to_2500_nm": 27}, "ground_state": {"method": "r²SCAN", "program": "dft", "energy_above_hull_meV_per_atom": 23, "magnetic_order": "none"}, "notes_on_the_results": {"notes": ["The free electrons' plasma energy is 2.70 eV (2.4 along a, 2.7 along b and 3.0 along c). The plasmon is given for light polarised along c, where the crystal conducts best. That polarisation's ε₁ first rises through zero at 0.42 eV, but with an ε₂ of 22 that is too damped to count as a plasmon. That polarisation has no plasmon up to 24 eV.", "Up to 8 eV, the mean ε₂ of the transitions between bands has a local peak of 56 at 2.0 eV. For light polarised along c, the ε₂ of the transitions between bands is already over 1 at 0.3 eV, the lowest energy that is looked at, so no onset is given.", "At 633 nm, depending on the polarisation, it reflects 68% along a, 67% along b and 66% along c, a contrast of 2 points.", "The absorption of a small sphere of it in water has no strong, clear peak between 0.5 and 5 eV, but rises to 63 μm² per μm³ by 5 eV. The sphere's plasmon needs ε₁ near −3.5 and a small ε₂.", "From 2.04 eV to 2.15 eV, ε₁ is negative for one polarisation and positive for another, and that is the widest of several such stretches. But to count as hyperbolic it has to be larger in size than ε₂ in both, and no such range is 0.05 eV wide. Within that stretch it comes nearest at 2.12 eV, where ε is 1.6 + 69i along a, 2.1 + 53i along b and −1.6 + 41i along c."]}, "run_times": {"this_property": ["r²SCAN single point with independent-particle optics (4 atoms, 1,152 k-points, 576-point k-mesh for the optics, 68 bands, k·p interpolation between the k-points): 48 s on 4 vCPUs (AMD EPYC)."]}}